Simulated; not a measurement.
{"formula": "Sr6Mn3FeO14", "space_group": "Amm2", "property": "relaxed structure and formation energy", "method": {"name": "r²SCAN+U (U = 1.7 eV on Mn and 2.5 eV on Fe)", "program": "dft", "known_error": "On oxides and halides with a U in our tests, it missed measured formation enthalpies by 0.03 eV per atom and volumes by 1% on average. Its competing phases and elements may have used any of our builds. Put on one zero, their energies agreed within 0.13 meV per atom in nine of ten, but about one magnetic run in fifty ended in another state."}, "notes": ["A learned potential took the relaxation's first steps, and DFT finished it. No distortion of lower symmetry was looked for, except any that an order of spins or orbitals brings, so the crystal may be unstable against one.", "The hull is built from a list of measured and predicted phases of these elements, in the same method. Most of those were relaxed by a learned potential and then loosely by DFT, which in a few left the potential's cell as it was.", "The energies of the metals with a U, and of O₂, F₂ and Cl₂, each have a shift that is fitted to measured formation enthalpies.", "The states at the Fermi level are averaged over about 0.1 eV.", "A label such as Sr1 counts that element's sites, in the structure's order.", "The formation energy is relative to fcc Sr (ferromagnetic in r²SCAN, unlike the real metal; the moments lower that metal by about 8 meV per Sr atom), Mn's fitted energy, Fe's fitted energy and O₂'s fitted energy.", "Our list of phases has no other structure of this formula, so none was compared.", "The relaxed crystal is itself among the listed phases, one from the Materials Project.", "r²SCAN+U can choose the wrong magnetic order, or give one to a crystal that really has none."], "caution": "Some of these results are doubtful; see the notes after them.", "structure": {"cell": {"a": 5.408, "b": 5.408, "c": 20.034}, "sites": [["Sr", "2a", 0, 0, -0.0003], ["Sr", "2a", 0, 0, 0.1824], ["Sr", "2a", 0, 0, 0.3662], ["Sr", "2b", 0.5, 0, 0.5], ["Sr", "2b", 0.5, 0, 0.6823], ["Sr", "2b", 0.5, 0, 0.8657], ["Mn", "2a", 0, 0, 0.5858], ["Mn", "2a", 0, 0, 0.7791], ["Mn", "2b", 0.5, 0, 0.28], ["Fe", "2b", 0.5, 0, 0.0866], ["O", "2a", 0, 0, 0.4907], ["O", "2a", 0, 0, 0.6835], ["O", "2a", 0, 0, 0.8741], ["O", "2b", 0.5, 0, 0.1825], ["O", "2b", 0.5, 0, 0.3746], ["O", "2b", 0.5, 0, 0.9903], ["O", "8f", 0.2484, 0.2483, 0.5871], ["O", "8f", 0.2504, 0.2497, 0.2784]], "relaxed_in": "r²SCAN+U (U = 1.7 eV on Mn and 2.5 eV on Fe)", "before_relaxation": {"source": "a calculated one from the Materials Project", "space_group": "Amm2", "cell": {"a": 5.51, "b": 5.514, "c": 20.276}, "sites": [["Sr", "2a", 0, 0, 0], ["Sr", "2a", 0, 0, 0.1826], ["Sr", "2a", 0, 0, 0.3658], ["Sr", "2b", 0.5, 0, 0.4998], ["Sr", "2b", 0.5, 0, 0.6826], ["Sr", "2b", 0.5, 0, 0.8654], ["Mn", "2a", 0, 0, 0.5853], ["Mn", "2a", 0, 0, 0.7802], ["Mn", "2b", 0.5, 0, 0.2804], ["Fe", "2b", 0.5, 0, 0.0857], ["O", "2a", 0, 0, 0.489], ["O", "2a", 0, 0, 0.6834], ["O", "2a", 0, 0, 0.8755], ["O", "2b", 0.5, 0, 0.1835], ["O", "2b", 0.5, 0, 0.3758], ["O", "2b", 0.5, 0, 0.9884], ["O", "8f", 0.2477, 0.2478, 0.587], ["O", "8f", 0.2499, 0.2499, 0.2786]]}}, "values": {"formation_energy_eV_per_atom": -2.586, "energy_above_hull_meV_per_atom": 14, "band_gap_eV": 0.0, "states_at_fermi_level_per_eV_per_atom": 0.05, "unenhanced_sommerfeld_coefficient_mJ_per_K2_per_mol_of_atoms": 0.12, "density_g_per_cm3": 5.5, "volume_Å3_per_atom": 12.21, "magnetic_order": "ferrimagnetic", "kind_of_order_is_decided_in_this_method": false, "net_moment_μB_per_formula_unit": 7.0, "dimensions_of_bonding": 3, "is_polar": true, "nearest_neighbours_Å": {"Mn–O": 1.9, "Fe–O": 1.92, "Sr–O": 2.49}, "neighbours": {"Sr1, Sr3, Sr4 and Sr6": "9 O at 2.49 to 2.71 Å", "Sr2 and Sr5": "12 O at 2.70 to 2.71 Å [SrO₁₂ cuboctahedron]", "Mn1, Mn2 and Mn3": "6 O at 1.90 to 1.96 Å [MnO₆ octahedron]", "Fe": "6 O (5 at 1.92 and 1 at 1.93 Å) [FeO₆ octahedron]", "O1, O3 and O5": "1 Mn at 1.90 to 1.91 Å and 5 Sr at 2.49 to 2.71 Å", "O2 and O8": "2 Mn at 1.91 to 1.96 Å (179 to 180° apart) and 4 Sr at 2.59 to 2.71 Å", "O4 and O7": "1 Fe at 1.92 Å, 1 Mn at 1.90 to 1.95 Å (Fe–O–Mn 179 to 180°) and 4 Sr at 2.59 to 2.70 Å", "O6": "1 Fe at 1.93 Å and 5 Sr (1 at 2.50 and 4 at 2.71 Å)"}, "shortest_distances_of_other_pairs_Å": {"Sr–Mn": 3.2, "Sr–Fe": 3.21, "Sr–Sr": 3.65, "Mn–Mn": 3.82, "Mn–Fe": 3.82}, "lowest_mixture_of_other_formulas": [{"formula": "Sr7Mn4O15", "space_group": "P2_1/c", "share_of_atoms": 0.602, "formation_energy_eV_per_atom": -2.709, "structure_is_from": "the Materials Project"}, {"formula": "Sr4Fe3O10", "space_group": "I4/mmm", "share_of_atoms": 0.236, "formation_energy_eV_per_atom": -2.356, "structure_is_from": "Alexandria"}, {"formula": "SrMnO3", "space_group": "C222_1", "share_of_atoms": 0.162, "formation_energy_eV_per_atom": -2.551, "structure_is_from": "the Materials Project"}], "energy_above_that_mixture_meV_per_atom": 14}, "notes_on_the_results": {"notes": ["Through its 9 to 12 O, each Sr shares faces with 5 to 6 Sr, 2 to 6 Mn and 0 to 2 Fe, edges with 0 to 4 Sr, and corners with 8 to 12 Sr, 0 to 1 Mn and 0 to 1 Fe. Through its 6 O, Mn1 shares faces with 8 Sr, and corners with 1 Sr, 1 Mn (Mn–O–Mn 180°) and 4 Fe. Through its 6 O, Mn2 shares faces with 8 Sr, and corners with 1 Sr and 5 Mn (Mn–O–Mn 179 to 180°). Through its 6 O, Mn3 shares faces with 8 Sr, and corners with 1 Sr, 4 Mn (Mn–O–Mn 179°) and 1 Fe. Through its 6 O, Fe shares faces with 8 Sr, and corners with 1 Sr and 5 Mn.", "The magnetic order is undecided, since the lowest states are too close to rank with confidence.", "Occupations of the d shells' natural orbitals, out of 1 for each spin, with U = 2.5 eV on Fe and 1.7 eV on Mn: Mn1, majority 0.99 × 3, 0.56, 0.51 and minority 0.29, 0.26, 0.14 × 2, 0.13; Mn2, majority 0.99 × 3, 0.49, 0.44 and minority 0.33, 0.29, 0.16 × 3; Mn3, majority 0.99 × 3, 0.51, 0.44 and minority 0.31, 0.29, 0.16 × 3; Fe, majority 1.00 × 3, 0.90, 0.83 and minority 0.32, 0.29, 0.17 × 2, 0.16.", "The electrons with a U may settle in several states, and this is the lowest that a search found in this cell.", "The crystal comes out as a metal with its U, which suits insulators: a U favours moments, and an order of charges or orbitals that would open a gap can be missed."]}, "run_times": {"relaxation_and_ground_state": ["The learned potential PET-OMat, first guess at the structure, which DFT may not use (24 atoms): 7 s on 4 vCPUs (AMD EPYC).", "r²SCAN+U single point, 14 runs (24 atoms): from 20 s (24 k-points, spin-polarised, light settings) to 68 s (36 k-points, spin-polarised) on 4 vCPUs (AMD EPYC), summing to 9.9 min.", "r²SCAN+U single point, 45 runs (spin-polarised): from 21 s (24 atoms, 100 k-points, light settings) to 2.3 min (48 atoms, 160 k-points) on 16 vCPUs (AMD EPYC), summing to 32 min.", "r²SCAN+U search for the lowest filling of the orbitals, 2 runs (24 atoms, 15 k-points, spin-polarised, light settings): 29 s to 2.6 min each on 4 vCPUs (AMD EPYC).", "r²SCAN+U relaxation, 4 runs (spin-polarised): from 62 s (24 atoms, 128 k-points, 6 steps) to 2.3 min (48 atoms, 64 k-points, 5 steps) on 16 vCPUs (AMD EPYC), summing to 5.8 min.", "r²SCAN+U single point with band energies, 2 runs (24 atoms, 320 k-points, spin-polarised): 68 s (bands at 17 k-points) and 1.7 min (bands at 149 k-points) on 16 vCPUs (AMD EPYC).", "Together these used 12 vCPU-hours."]}}